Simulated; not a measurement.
{"formula": "Pt6Ga8Ge", "space_group": "R-3", "property": "optical response and colour of a metal", "method": {"name": "r²SCAN", "program": "dft", "known_error": "In our tests on 21 metals, its reflectance near 633 nm missed the measured one by 4 percentage points in the median, but by 19 to 28 in copper, TiN and AuAl₂, and in an earlier test by 38 in VN."}, "notes": ["The spectrum is that of independent particles, without local fields or spin–orbit coupling. The free electrons' damping isn't calculated, but taken as 0.1 eV. The transitions between bands are smeared by 0.1 eV, and their lifetimes, which would smooth peaks and dips, are left out.", "A reflectance is a flat surface's at normal incidence, and the colour is that of its mirror reflection in daylight. They and ε are means over polarisations. The film is free-standing and has that mean ε, and the sunlight is AM1.5G. The sphere is far smaller than the wavelength, and a value for a range is a mean over photon energy. The dip is the lowest clear local minimum from 390 to 750 nm, and its place is only rough.", "The lowest plasmon is taken as the first energy at which ε₁ rises through zero with an ε₂ under 2, or under 5 if that zero is sharp. The strongest peak of energy loss can lie far higher. Over 8 eV ε₁ often grazes zero, so the plasmon can be many eV wide, and another zero could have counted. Its energy hasn't been tested against measurement."], "structure": {"cell": {"a": 7.361, "c": 15.841}, "sites": [["Pt", "18f", 0, 0.3319, 0.9442], ["Ga", "6c", 0, 0, 0.3339], ["Ga", "18f", 0.0024, 0.6627, 0.8809], ["Ge", "3a", 0, 0, 0]], "relaxed_in": "r²SCAN", "starting_structure": "a calculated one from the Alexandria database"}, "values": {"unscreened_plasma_energy_of_free_electrons_eV": 4.61, "least_unscreened_plasma_energy_over_polarisations_eV": 3.18, "polarisation_of_plasmon_and_onset": "across c", "lowest_plasmon_eV": 15.15, "interband_onset_eV": null, "reflectance_percent": {"450 nm": 53, "550 nm": 59, "633 nm": 55, "650 nm": 55}, "permittivity_at_633_nm": {"ε1": 5.0, "ε2": 25}, "dip_in_reflectance": {"wavelength_nm": 700, "reflectance_percent": 54}, "interband_ε2": {"0.5 eV": 36, "0.75 eV": 33, "1 eV": 26, "1.25 eV": 24, "1.5 eV": 24, "2 eV": 25, "3 eV": 17, "5 eV": 7.4}, "colour_CIELAB": {"L*": 80, "a*": -4, "b*": 4, "C*": 6}, "sunlight_absorbed_by_an_opaque_piece_percent": 42, "daylight_through_a_10_nm_film_percent": 18, "width_of_hyperbolic_range_eV": 0.0, "absorption_of_a_small_sphere_in_water_um2_per_um3": {"400 to 700 nm": 13, "700 to 1350 nm": 4.7}, "mean_interband_ε2_from_800_to_2500_nm": 28}, "ground_state": {"method": "r²SCAN", "program": "dft", "energy_above_hull_meV_per_atom": 52, "magnetic_order": "none"}, "notes_on_the_results": {"notes": ["The free electrons' plasma energy is 4.61 eV (5.2 across c and 3.2 along c). The plasmon is given for light polarised across c, where the crystal conducts best. That polarisation's ε₁ first rises through zero at 1.44 eV, but with an ε₂ of 25 that is too damped to count as a plasmon. The lowest zero that is sharp, or has little loss, is the plasmon at 15.15 eV.", "Up to 8 eV, the mean ε₂ of the transitions between bands has a local peak of 37 at 0.6 eV. For light polarised across c, the ε₂ of the transitions between bands is already over 1 at 0.3 eV, the lowest energy that is looked at, so no onset is given. A clear window, in which it stays under 1 just above the plasmon, is looked for only where the plasmon lies under 5 eV.", "At 633 nm, depending on the polarisation, it reflects 56% across c and 53% along c, a contrast of 3 points.", "The absorption of a small sphere of it in water has no strong, clear peak between 0.5 and 5 eV, but rises to 61 μm² per μm³ by 5 eV. The sphere's plasmon needs ε₁ near −3.5 and a small ε₂.", "From 2.10 eV to 3.07 eV, ε₁ is negative for one polarisation and positive for another, and that is the widest of several such stretches. But to count as hyperbolic it has to be larger in size than ε₂ in both, and no such range is 0.05 eV wide. Within that stretch it comes nearest at 2.31 eV, where ε is −5.9 + 23i across c and 6.7 + 27i along c."]}, "run_times": {"this_property": ["r²SCAN single point with independent-particle optics (15 atoms, 324 k-points, 218 bands, k·p interpolation between the k-points): 77 s on 16 vCPUs (AMD EPYC)."]}}